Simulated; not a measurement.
{"series": "Ni on C's site in 4H-SiC, at each charge, as a scatterer of heat", "what_changes": "the charge", "about": "These values are gathered from the members' own records, and the series may have further members that aren't given here. A pair of members is compared in the methods that have both. The methods disagree on it if two put it in opposite orders, each by more than any stated margin, and it's otherwise too close to tell if one is within that margin. Signs are counted likewise. A percentage is null where the mean size is within the margin. Agreement between methods doesn't show that they're right.", "quantities": [{"quantity": "the thermal resistivity that 1e20 defects per cm³ add at 300 K, in m K/kW", "methods_and_checks": ["Each value is from VASP's force constants in that method, our T-matrix for one defect, and phono3py's Boltzmann equation, with our own sum over the three lowest branches. HSE06 and PBEsol take part of their force constants from r²SCAN, so the three aren't independent. Scattering by free carriers is left out, and for dopants that give them the measured added resistivity is typically four times r²SCAN's. For other impurities r²SCAN's is typically off by a factor of 1.6, either way. Both missed our pass mark of 1.5. Defects nearly always lower the conductivity, so the tally of signs says little here."], "members": [{"member": "a charge of +2", "note": "It's at 2a (0, 0, 0.1874). In r²SCAN the guest has moved 1.3 Å off the site of the C that it replaces, so it isn't a plain substitution, and is more like an interstitial beside a vacancy.", "r²SCAN": 5.57, "HSE06": 5.35, "PBEsol": 6.01}, {"member": "a charge of 0", "note": "It's at 2a (0, 0, 0.1874).", "r²SCAN": 6.57, "HSE06": 6.88, "PBEsol": 7.1}], "agreement": {"all methods": {"on_each_member's_sign": {"agree": 2, "disagree": 0}, "on_each_pair's_order": {"agree": 1, "disagree": 0}}, "HSE06 against r²SCAN": {"on_each_member's_sign": {"agree": 2, "disagree": 0}, "on_each_pair's_order": {"agree": 1, "disagree": 0}, "mean_difference": 0.045, "mean_absolute_difference_as_percent_of_the_mean_size": 4.4, "mean_absolute_difference_in_changes_between_members_as_percent_of_their_mean_size": 53.0}, "PBEsol against r²SCAN": {"on_each_member's_sign": {"agree": 2, "disagree": 0}, "on_each_pair's_order": {"agree": 1, "disagree": 0}, "mean_difference": 0.485, "mean_absolute_difference_as_percent_of_the_mean_size": 8.0, "mean_absolute_difference_in_changes_between_members_as_percent_of_their_mean_size": 9.0}}}, {"quantity": "the fall in the conductivity, as a mean over directions, at 300 K with 1e20 defects per cm³, in per cent", "methods_and_checks": ["Each value is from VASP's force constants in that method, our T-matrix for one defect, and phono3py's Boltzmann equation, with our own sum over the three lowest branches. HSE06 and PBEsol take part of their force constants from r²SCAN, so the three aren't independent. Scattering by free carriers is left out, and for dopants that give them the measured added resistivity is typically four times r²SCAN's. For other impurities r²SCAN's is typically off by a factor of 1.6, either way. Both missed our pass mark of 1.5. Defects nearly always lower the conductivity, so the tally of signs says little here."], "members": [{"member": "a charge of +2", "note": "It's at 2a (0, 0, 0.1874). In r²SCAN the guest has moved 1.3 Å off the site of the C that it replaces, so it isn't a plain substitution, and is more like an interstitial beside a vacancy.", "r²SCAN": 69.7, "HSE06": 70.8, "PBEsol": 71.4}, {"member": "a charge of 0", "note": "It's at 2a (0, 0, 0.1874).", "r²SCAN": 73.0, "HSE06": 75.7, "PBEsol": 74.6}], "agreement": {"margin": 1.0, "all methods": {"on_each_member's_sign": {"agree": 2, "disagree": 0}, "on_each_pair's_order": {"agree": 1, "disagree": 0}}, "HSE06 against r²SCAN": {"on_each_member's_sign": {"agree": 2, "disagree": 0}, "on_each_pair's_order": {"agree": 1, "disagree": 0}, "mean_difference": 1.9, "mean_absolute_difference_as_percent_of_the_mean_size": 2.7, "mean_absolute_difference_in_changes_between_members_as_percent_of_their_mean_size": 48.5}, "PBEsol against r²SCAN": {"on_each_member's_sign": {"agree": 2, "disagree": 0}, "on_each_pair's_order": {"agree": 1, "disagree": 0}, "mean_difference": 1.65, "mean_absolute_difference_as_percent_of_the_mean_size": 2.3, "mean_absolute_difference_in_changes_between_members_as_percent_of_their_mean_size": 3.0}}}, {"quantity": "the guest's mean stiffness against being moved alone, as a change in per cent from that of the atom that it replaces", "methods_and_checks": ["Each value is from VASP's force constants in that method, our T-matrix for one defect, and phono3py's Boltzmann equation, with our own sum over the three lowest branches. HSE06 and PBEsol take part of their force constants from r²SCAN, so the three aren't independent. Scattering by free carriers is left out, and for dopants that give them the measured added resistivity is typically four times r²SCAN's. For other impurities r²SCAN's is typically off by a factor of 1.6, either way. Both missed our pass mark of 1.5."], "members": [{"member": "a charge of +2", "note": "It's at 2a (0, 0, 0.1874). In r²SCAN the guest has moved 1.3 Å off the site of the C that it replaces, so it isn't a plain substitution, and is more like an interstitial beside a vacancy.", "r²SCAN": -40.0, "HSE06": -42.0, "PBEsol": -40.0}, {"member": "a charge of 0", "note": "It's at 2a (0, 0, 0.1874).", "r²SCAN": -12.0, "HSE06": -18.0, "PBEsol": -15.0}], "agreement": {"margin": 2.0, "all methods": {"on_each_member's_sign": {"agree": 2, "disagree": 0}, "on_each_pair's_order": {"agree": 1, "disagree": 0}}, "HSE06 against r²SCAN": {"on_each_member's_sign": {"agree": 2, "disagree": 0}, "on_each_pair's_order": {"agree": 1, "disagree": 0}, "mean_difference": -4.0, "mean_absolute_difference_as_percent_of_the_mean_size": 15.4, "mean_absolute_difference_in_changes_between_members_as_percent_of_their_mean_size": 14.3}, "PBEsol against r²SCAN": {"on_each_member's_sign": {"agree": 2, "disagree": 0}, "on_each_pair's_order": {"agree": 1, "disagree": 0}, "mean_difference": -1.5, "mean_absolute_difference_as_percent_of_the_mean_size": 5.8, "mean_absolute_difference_in_changes_between_members_as_percent_of_their_mean_size": 10.7}}}]}